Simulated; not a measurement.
{"material": "TiN(001) on Al-ended AlB₂(0001) (aluminium diboride structure)", "family": "metal films on ceramics with which they would react", "design": {"metal": "TiN(001)", "substrate": "AlB2(0001):Al"}, "interface": "TiN(001) on Al-ended AlB₂(0001) (aluminium diboride structure)", "metal_structure": "rock salt", "model": "A clean film on a clean face, at 0 K. It is strained to a common cell with at least six of its atoms to a layer, and never to a smaller one or a multiple of that, even where the two lattices match, so it usually meets the face at many different sites. The work of adhesion is the work to part them, or twice the metal's surface energy if that is less. The contact angle follows from it by the Young–Dupré equation.", "method": "r²SCAN+rVV10 with PAW at 450 eV, in the DFT code. The learned potential PET-MAD searched for the face's reconstruction and the film's placing, and DFT relaxed the lowest that it found, with the ceramic's lower half held and the film's outer layers rigid. There is no dipole correction. Each material's crystal and surface energy, and an insulator's band edges, were calculated once beforehand, and aren't among this design's timed runs.", "check_against_measurements": {"summary": "This method failed its check. On 45 pairs that would react, changes in the work of adhesion were 1.3 J/m² from those of liquid drops, mostly read at second hand, where 0.45 was allowed and predicting none gives 0.94. Under half of the large changes had the right sign. The drops' works were divided by 0.78, for temperature. A real drop lies on the products of its reaction, while this film lies on the unreacted crystal. The angle was not scored, and the height and any barrier are unchecked.", "properties": {}}, "known_limit": "The work to part is the strained film's, while the metal's surface energy is the unstrained one. The contact angle, the cap on the work of adhesion and any interface energy therefore mix the two, and may be biased where the strain changes the film's area by over 5%, as it does in this cell. The size of that bias wasn't calculated.", "warnings": ["This face's ending names its highest atoms, or an ionic crystal's highest cation, which needn't make up its whole outer plane.", "The film is perfectly ordered, and none of its elements is let gather at a face. Its contact angle is only formal."], "work_of_adhesion_J_per_m2": 1.51, "work_to_part_J_per_m2": 1.51, "work_to_part_before_sides_relax_J_per_m2": 2.27, "work_to_part_by_PET_MAD_J_per_m2": 1.15, "given_back_as_sides_relax_J_per_m2": {"film": 0.59, "ceramic": 0.17}, "contact_angle_degrees": 99, "metal_surface_energy_J_per_m2": 1.78, "ceramic_surface_energy_mean_of_both_faces_J_per_m2": 1.58, "first_layer_above_highest_ceramic_atom_angstrom": 2.05, "first_layer_to_nearest_ceramic_atom": {"N–B": {"least_angstrom": 4.39, "mean_angstrom": 4.44, "film_atoms": 11, "film_atoms_near_the_least": 11, "near_means_within_angstrom": 0.35}, "N–Al": {"least_angstrom": 2.05, "mean_angstrom": 2.78, "film_atoms": 11, "film_atoms_near_the_least": 3, "near_means_within_angstrom": 0.35}, "Ti–B": {"least_angstrom": 4.26, "mean_angstrom": 4.36, "film_atoms": 11, "film_atoms_near_the_least": 11, "near_means_within_angstrom": 0.35}, "Ti–Al": {"least_angstrom": 2.8, "mean_angstrom": 2.83, "film_atoms": 11, "film_atoms_near_the_least": 11, "near_means_within_angstrom": 0.35}}, "in_the_top_angstrom_of_a_cell_of_the_bare_face": "1 Al", "area_angstrom2": 93.1, "film_principal_strains": [0.002, -0.0534], "angle_as_laid_between_film_shortest_in_plane_bond_and_face_shortest_repeat_degrees": 3.2, "k_mesh": [3, 3, 1], "crystals": ["AlB₂ is indexed in P6/mmm, with a = 2.994 Å, c = 3.259 Å, as DFT relaxed it. It started from the Materials Project's entry mp-944, which PET-MAD relaxed first."], "structure_relaxed_by_PET_MAD": {"cell_angstrom": [[-8.981, 0.0, 0.0], [2.994, -10.37, 0.0], [0.0, 0.0, 28.161]], "elements": ["B", "B", "B", "B", "B", "B", "B", "B", "B", "B", "B", "B", "B", "B", "B", "B", "B", "B", "B", "B", "B", "B", "B", "B", "Al", "Al", "Al", "Al", "Al", "Al", "Al", "Al", "Al", "Al", "Al", "Al", "B", "B", "B", "B", "B", "B", "B", "B", "B", "B", "B", "B", "B", "B", "B", "B", "B", "B", "B", "B", "B", "B", "B", "B", "Al", "Al", "Al", "Al", "Al", "Al", "Al", "Al", "Al", "Al", "Al", "Al", "B", "B", "B", "B", "B", "B", "B", "B", "B", "B", "B", "B", "B", "B", "B", "B", "B", "B", "B", "B", "B", "B", "B", "B", "Al", "Al", "Al", "Al", "Al", "Al", "Al", "Al", "Al", "Al", "Al", "Al", "Ti", "Ti", "Ti", "Ti", "Ti", "Ti", "Ti", "Ti", "Ti", "Ti", "Ti", "N", "N", "N", "N", "N", "N", "N", "N", "N", "N", "N", "Ti", "Ti", "Ti", "Ti", "Ti", "Ti", "Ti", "Ti", "Ti", "Ti", "Ti", "N", "N", "N", "N", "N", "N", "N", "N", "N", "N", "N", "Ti", "Ti", "Ti", "Ti", "Ti", "Ti", "Ti", "Ti", "Ti", "Ti", "Ti", "N", "N", "N", "N", "N", "N", "N", "N", "N", "N", "N", "Ti", "Ti", "Ti", "Ti", "Ti", "Ti", "Ti", "Ti", "Ti", "Ti", "Ti", "N", "N", "N", "N", "N", "N", "N", "N", "N", "N", "N"], "positions_angstrom": [[-2.985, -6.916, 5.5], [-4.482, -4.324, 5.5], [-5.979, -1.732, 5.5], [0.008, -6.916, 5.5], [-1.488, -4.324, 5.5], [-2.985, -1.732, 5.5], [-1.488, -9.509, 5.5], [-5.979, -6.916, 5.5], [-7.476, -4.324, 5.5], [0.008, -1.732, 5.5], [1.505, -9.509, 5.5], [-4.482, -9.509, 5.5], [-4.482, -6.052, 5.5], [-5.979, -3.46, 5.5], [-7.476, -0.868, 5.5], [-1.489, -6.052, 5.5], [-2.985, -3.46, 5.5], [-4.482, -0.868, 5.5], [-2.985, -8.645, 5.5], [1.505, -6.052, 5.5], [0.008, -3.46, 5.5], [-1.489, -0.868, 5.5], [0.008, -8.645, 5.5], [-5.979, -8.645, 5.5], [-4.482, -7.78, 6.964], [-5.978, -5.187, 6.964], [-7.475, -2.595, 6.964], [-1.488, -7.78, 6.964], [-2.985, -5.187, 6.964], [-4.482, -2.595, 6.964], [-5.978, -0.002, 6.964], [1.506, -7.78, 6.964], [0.009, -5.187, 6.964], [-1.488, -2.595, 6.964], [-2.985, -0.002, 6.964], [-8.972, -0.002, 6.964], [-2.994, -6.913, 8.723], [-4.49, -4.321, 8.723], [-5.987, -1.728, 8.723], [0.0, -6.913, 8.723], [-1.497, -4.321, 8.723], [-2.994, -1.728, 8.723], [-1.497, -9.506, 8.723], [-5.987, -6.913, 8.723], [-7.484, -4.321, 8.723], [0.0, -1.728, 8.723], [1.497, -9.506, 8.723], [-4.49, -9.506, 8.723], [-4.49, -6.049, 8.723], [-5.987, -3.457, 8.723], [-7.484, -0.864, 8.723], [-1.497, -6.049, 8.723], [-2.994, -3.457, 8.723], [-4.49, -0.864, 8.723], [-2.994, -8.642, 8.723], [1.497, -6.049, 8.723], [-0.0, -3.457, 8.723], [-1.497, -0.864, 8.723], [0.0, -8.642, 8.723], [-5.987, -8.642, 8.723], [-4.489, -7.777, 10.328], [-5.991, -5.19, 10.36], [-7.488, -2.601, 10.332], [-1.499, -7.772, 10.363], [-2.99, -5.192, 10.334], [-4.496, -2.6, 10.314], [-5.995, 0.003, 10.324], [1.493, -7.777, 10.338], [0.004, -5.192, 10.396], [-1.495, -2.598, 10.342], [-3.002, 0.002, 10.314], [-0.004, -0.006, 10.336], [-2.983, -6.918, 11.956], [-4.478, -4.33, 11.918], [-5.982, -1.736, 11.93], [0.01, -6.929, 11.986], [-1.476, -4.333, 12.007], [-3.007, -1.722, 11.912], [-1.508, -9.509, 11.934], [-5.981, -6.909, 11.92], [-7.463, -4.35, 11.968], [0.005, -1.737, 11.992], [1.485, -9.489, 11.952], [-4.495, -9.503, 11.967], [-4.48, -6.054, 11.946], [-5.978, -3.47, 11.939], [-7.482, -0.867, 11.956], [-1.483, -6.068, 11.973], [-2.984, -3.463, 11.956], [-4.502, -0.864, 11.91], [-3.0, -8.641, 11.937], [1.513, -6.069, 11.986], [0.018, -3.477, 12.011], [-1.502, -0.849, 11.987], [-0.012, -8.638, 11.897], [-5.996, -8.631, 11.965], [-4.503, -7.691, 13.525], [-6.463, -5.372, 14.151], [-7.395, -2.66, 13.537], [-1.126, -7.328, 14.159], [-2.989, -5.224, 13.542], [-4.513, -2.677, 13.508], [-2.966, -10.327, 13.541], [1.499, -7.834, 13.677], [-0.222, -4.596, 14.268], [-1.635, -2.47, 13.534], [-0.088, -10.239, 13.517], [-5.97, -10.336, 13.543], [-5.24, -16.805, 16.114], [-9.061, -9.251, 16.098], [-6.341, -10.179, 16.281], [-7.173, -12.981, 16.241], [-8.024, -15.839, 16.172], [-8.838, -18.693, 16.137], [-9.871, -12.039, 15.986], [-10.665, -14.847, 16.12], [-2.527, -17.725, 16.092], [-12.609, -11.117, 16.108], [-4.422, -13.896, 16.164], [-4.293, -18.683, 16.336], [-8.115, -11.124, 16.304], [-5.392, -12.041, 16.318], [-6.216, -14.875, 16.283], [-7.039, -17.732, 16.235], [-10.831, -10.188, 16.32], [-8.935, -13.913, 16.318], [-9.764, -16.778, 16.333], [-4.586, -9.248, 16.295], [-11.633, -12.967, 16.321], [-3.471, -15.818, 16.235], [-3.486, -15.827, 18.358], [-4.305, -18.653, 18.411], [-4.57, -9.222, 18.418], [-5.383, -12.06, 18.422], [-6.207, -14.888, 18.372], [-7.026, -17.716, 18.359], [-8.126, -11.118, 18.418], [-8.937, -13.943, 18.412], [-9.75, -16.771, 18.408], [-10.832, -10.174, 18.401], [-11.645, -12.992, 18.402], [-5.255, -16.772, 18.356], [-9.067, -9.228, 18.361], [-6.344, -10.174, 18.384], [-7.16, -13.003, 18.38], [-7.974, -15.832, 18.37], [-8.79, -18.658, 18.346], [-9.882, -12.057, 18.373], [-10.702, -14.885, 18.348], [-2.537, -17.711, 18.362], [-12.6, -11.111, 18.361], [-4.435, -13.946, 18.368], [-5.254, -16.771, 20.548], [-9.064, -9.23, 20.548], [-6.342, -10.172, 20.548], [-7.159, -13.001, 20.548], [-7.975, -15.829, 20.548], [-8.792, -18.657, 20.548], [-9.88, -12.058, 20.548], [-10.696, -14.886, 20.548], [-2.532, -17.714, 20.548], [-12.601, -11.115, 20.548], [-4.437, -13.943, 20.548], [-4.301, -18.657, 20.548], [-8.111, -11.115, 20.548], [-5.39, -12.058, 20.548], [-6.206, -14.886, 20.548], [-7.023, -17.714, 20.548], [-10.832, -10.172, 20.548], [-8.928, -13.943, 20.548], [-9.744, -16.771, 20.548], [-4.573, -9.23, 20.548], [-11.649, -13.0, 20.548], [-3.485, -15.829, 20.548], [-3.485, -15.829, 22.661], [-4.301, -18.657, 22.661], [-4.573, -9.23, 22.661], [-5.39, -12.058, 22.661], [-6.206, -14.886, 22.661], [-7.023, -17.714, 22.661], [-8.111, -11.115, 22.661], [-8.928, -13.943, 22.661], [-9.744, -16.771, 22.661], [-10.832, -10.172, 22.661], [-11.649, -13.001, 22.661], [-5.254, -16.771, 22.661], [-9.064, -9.23, 22.661], [-6.342, -10.172, 22.661], [-7.159, -13.001, 22.661], [-7.975, -15.829, 22.661], [-8.792, -18.657, 22.661], [-9.88, -12.058, 22.661], [-10.696, -14.886, 22.661], [-2.532, -17.714, 22.661], [-12.601, -11.115, 22.661], [-4.437, -13.943, 22.661]]}, "structure_relaxed_by_DFT": {"cell_angstrom": [[-8.981, 0.0, 0.0], [2.994, -10.37, 0.0], [0.0, 0.0, 28.161]], "elements": ["B", "B", "B", "B", "B", "B", "B", "B", "B", "B", "B", "B", "B", "B", "B", "B", "B", "B", "B", "B", "B", "B", "B", "B", "Al", "Al", "Al", "Al", "Al", "Al", "Al", "Al", "Al", "Al", "Al", "Al", "B", "B", "B", "B", "B", "B", "B", "B", "B", "B", "B", "B", "B", "B", "B", "B", "B", "B", "B", "B", "B", "B", "B", "B", "Al", "Al", "Al", "Al", "Al", "Al", "Al", "Al", "Al", "Al", "Al", "Al", "B", "B", "B", "B", "B", "B", "B", "B", "B", "B", "B", "B", "B", "B", "B", "B", "B", "B", "B", "B", "B", "B", "B", "B", "Al", "Al", "Al", "Al", "Al", "Al", "Al", "Al", "Al", "Al", "Al", "Al", "Ti", "Ti", "Ti", "Ti", "Ti", "Ti", "Ti", "Ti", "Ti", "Ti", "Ti", "N", "N", "N", "N", "N", "N", "N", "N", "N", "N", "N", "Ti", "Ti", "Ti", "Ti", "Ti", "Ti", "Ti", "Ti", "Ti", "Ti", "Ti", "N", "N", "N", "N", "N", "N", "N", "N", "N", "N", "N", "Ti", "Ti", "Ti", "Ti", "Ti", "Ti", "Ti", "Ti", "Ti", "Ti", "Ti", "N", "N", "N", "N", "N", "N", "N", "N", "N", "N", "N", "Ti", "Ti", "Ti", "Ti", "Ti", "Ti", "Ti", "Ti", "Ti", "Ti", "Ti", "N", "N", "N", "N", "N", "N", "N", "N", "N", "N", "N"], "positions_angstrom": [[-2.985, -6.916, 5.5], [-4.482, -4.324, 5.5], [-5.979, -1.732, 5.5], [0.008, -6.916, 5.5], [-1.488, -4.324, 5.5], [-2.985, -1.732, 5.5], [-1.488, -9.509, 5.5], [-5.979, -6.916, 5.5], [-7.476, -4.324, 5.5], [0.008, -1.732, 5.5], [1.505, -9.509, 5.5], [-4.482, -9.509, 5.5], [-4.482, -6.052, 5.5], [-5.979, -3.46, 5.5], [-7.476, -0.868, 5.5], [-1.489, -6.052, 5.5], [-2.985, -3.46, 5.5], [-4.482, -0.868, 5.5], [-2.985, -8.645, 5.5], [1.505, -6.052, 5.5], [0.008, -3.46, 5.5], [-1.489, -0.868, 5.5], [0.008, -8.645, 5.5], [-5.979, -8.645, 5.5], [-4.482, -7.78, 6.964], [-5.978, -5.187, 6.964], [-7.475, -2.595, 6.964], [-1.488, -7.78, 6.964], [-2.985, -5.187, 6.964], [-4.482, -2.595, 6.964], [-5.978, -0.002, 6.964], [1.506, -7.78, 6.964], [0.009, -5.187, 6.964], [-1.488, -2.595, 6.964], [-2.985, -0.002, 6.964], [-8.972, -0.002, 6.964], [-2.994, -6.913, 8.723], [-4.49, -4.321, 8.723], [-5.987, -1.728, 8.723], [0.0, -6.913, 8.723], [-1.497, -4.321, 8.723], [-2.994, -1.728, 8.723], [-1.497, -9.506, 8.723], [-5.987, -6.913, 8.723], [-7.484, -4.321, 8.723], [0.0, -1.728, 8.723], [1.497, -9.506, 8.723], [-4.49, -9.506, 8.723], [-4.49, -6.049, 8.723], [-5.987, -3.457, 8.723], [-7.484, -0.864, 8.723], [-1.497, -6.049, 8.723], [-2.994, -3.457, 8.723], [-4.49, -0.864, 8.723], [-2.994, -8.642, 8.723], [1.497, -6.049, 8.723], [0.0, -3.457, 8.723], [-1.497, -0.864, 8.723], [0.0, -8.642, 8.723], [-5.987, -8.642, 8.723], [-4.488, -7.763, 10.311], [-6.01, -5.185, 10.368], [-7.486, -2.607, 10.318], [-1.487, -7.755, 10.369], [-2.994, -5.189, 10.323], [-4.498, -2.602, 10.303], [-5.989, 0.015, 10.304], [1.488, -7.757, 10.339], [-0.001, -5.188, 10.407], [-1.494, -2.601, 10.31], [-3.006, 0.013, 10.302], [-0.002, 0.002, 10.297], [-2.99, -6.9, 11.956], [-4.514, -4.311, 11.922], [-5.999, -1.708, 11.932], [-0.002, -6.908, 12.02], [-1.508, -4.314, 11.988], [-3.025, -1.71, 11.914], [-1.504, -9.488, 11.958], [-5.986, -6.903, 11.946], [-7.492, -4.318, 12.0], [-0.008, -1.714, 11.966], [1.485, -9.487, 11.938], [-4.492, -9.489, 11.955], [-4.504, -6.034, 11.959], [-6.006, -3.452, 11.973], [-7.485, -0.844, 11.924], [-1.5, -6.039, 12.001], [-3.017, -3.444, 11.957], [-4.508, -0.859, 11.927], [-2.995, -8.618, 11.923], [1.494, -6.047, 12.018], [-0.009, -3.448, 11.996], [-1.515, -0.843, 11.952], [-0.012, -8.635, 11.926], [-5.994, -8.622, 11.942], [-4.433, -7.72, 13.571], [-6.386, -5.319, 14.12], [-7.451, -2.569, 13.566], [-1.166, -7.339, 14.144], [-3.061, -5.171, 13.576], [-4.57, -2.673, 13.612], [-2.953, -10.258, 13.589], [1.503, -7.78, 13.668], [-0.19, -4.661, 14.225], [-1.61, -2.492, 13.533], [-0.06, -10.266, 13.576], [-5.986, -10.322, 13.538], [-5.223, -16.825, 16.206], [-9.062, -9.267, 16.224], [-6.339, -10.178, 16.312], [-7.163, -12.976, 16.294], [-8.012, -15.829, 16.248], [-8.834, -18.691, 16.188], [-9.864, -12.06, 16.219], [-10.651, -14.859, 16.172], [-2.513, -17.734, 16.203], [-12.604, -11.121, 16.215], [-4.413, -13.905, 16.245], [-4.29, -18.687, 16.336], [-8.094, -11.121, 16.348], [-5.392, -12.055, 16.354], [-6.202, -14.888, 16.275], [-7.036, -17.732, 16.259], [-10.834, -10.184, 16.347], [-8.906, -13.929, 16.363], [-9.751, -16.78, 16.367], [-4.586, -9.256, 16.35], [-11.637, -12.987, 16.349], [-3.46, -15.824, 16.258], [-3.472, -15.827, 18.334], [-4.304, -18.647, 18.403], [-4.569, -9.23, 18.41], [-5.376, -12.071, 18.419], [-6.194, -14.905, 18.351], [-7.026, -17.727, 18.334], [-8.115, -11.112, 18.417], [-8.922, -13.95, 18.41], [-9.743, -16.776, 18.399], [-10.835, -10.176, 18.396], [-11.636, -13.003, 18.397], [-5.249, -16.776, 18.39], [-9.063, -9.233, 18.405], [-6.339, -10.177, 18.429], [-7.152, -13.007, 18.421], [-7.968, -15.836, 18.406], [-8.788, -18.66, 18.396], [-9.875, -12.06, 18.402], [-10.693, -14.89, 18.398], [-2.531, -17.717, 18.4], [-12.596, -11.118, 18.41], [-4.43, -13.951, 18.407], [-5.25, -16.776, 20.579], [-9.06, -9.234, 20.579], [-6.338, -10.177, 20.579], [-7.155, -13.005, 20.579], [-7.971, -15.833, 20.579], [-8.788, -18.661, 20.579], [-9.876, -12.062, 20.579], [-10.692, -14.89, 20.579], [-2.528, -17.718, 20.579], [-12.597, -11.119, 20.579], [-4.433, -13.948, 20.579], [-4.297, -18.661, 20.579], [-8.107, -11.119, 20.579], [-5.386, -12.062, 20.579], [-6.202, -14.89, 20.579], [-7.019, -17.718, 20.579], [-10.828, -10.177, 20.579], [-8.924, -13.948, 20.579], [-9.74, -16.776, 20.579], [-4.569, -9.234, 20.579], [-11.645, -13.005, 20.579], [-3.481, -15.833, 20.579], [-3.481, -15.833, 22.691], [-4.297, -18.661, 22.691], [-4.569, -9.234, 22.691], [-5.386, -12.062, 22.691], [-6.202, -14.89, 22.691], [-7.019, -17.718, 22.691], [-8.107, -11.119, 22.691], [-8.924, -13.948, 22.691], [-9.74, -16.776, 22.691], [-10.828, -10.177, 22.691], [-11.645, -13.005, 22.691], [-5.25, -16.776, 22.691], [-9.06, -9.234, 22.691], [-6.338, -10.177, 22.691], [-7.155, -13.005, 22.691], [-7.971, -15.833, 22.691], [-8.788, -18.661, 22.691], [-9.876, -12.062, 22.691], [-10.692, -14.89, 22.691], [-2.528, -17.718, 22.691], [-12.597, -11.119, 22.691], [-4.433, -13.948, 22.691]]}, "notes_on_the_results": {"warnings": ["The ceramic's top, from which the height is taken, is at its highest Al, and 0.51 Å above the bare face's. Of the atoms in its outer 1 Å, 3 of 12 Al have risen by 0.41 to 0.51 Å and 8 of 12 Al have sunk by 0.10 to 0.18 Å. The rest have kept their heights within 0.1 Å.", "By PET-MAD's energies of known phases, these two would react, by 0.51 eV an atom. This is their contact before any new phase has grown."]}, "run_times": ["search of a film's placings with PET-MAD (196 atoms): 132 s on 16 vCPUs (Intel Xeon).", "r²SCAN+rVV10 relaxation of a slab, 5 runs (88 to 196 atoms): 56 to 641 s each on 16 vCPUs (Intel Xeon)."]}